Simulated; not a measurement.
{"formula": "Ba5LaTe6", "space_group": "C2/m", "property": "Bader charges", "method": {"name": "r²SCAN+rVV10, with Bader's analysis of the density", "program": "our DFT code", "known_error": "In our tests on over 100 crystals, our DFT code's and VASP's mean charges of an element differed by 0.01 e in the median, and by about 0.3 e at most, in perchlorates, where our DFT code's match a calculation with all the electrons."}, "notes": ["A Bader charge is not an oxidation state: in a salt it's usually smaller, and in an alloy it also counts how the atoms share the space.", "Our own script averages the atoms' charges, and gives any maximum of the density on a bond between two like atoms of a non-metal or metalloid to those atoms.", "Electrons between the atoms, as in an electride, count as an atom's unless the density has a maximum there.", "The values leave out spin–orbit coupling."], "structure": {"cell": {"a": 8.458, "b": 14.637, "c": 8.439, "beta": 109.51}, "sites": [["Ba", "2a", 0, 0, 0], ["Ba", "4g", 0, 0.3292, 0], ["Ba", "4h", 0, 0.1656, 0.5], ["La", "2d", 0, 0.5, 0.5], ["Te", "4i", 0.2636, 0, 0.7433], ["Te", "8j", 0.2391, 0.3406, 0.7399]], "relaxed_in": "r²SCAN+rVV10", "starting_structure": "a calculated one from the Alexandria database"}, "values": {"mean_charges_e": {"Ba": 1.36, "La": 1.72, "Te": -1.42}, "mean_basin_volumes_Å3": {"Ba": 29.6, "La": 25.4, "Te": 53.1}}, "ground_state": {"method": "r²SCAN+rVV10", "program": "our DFT code", "energy_above_hull_meV_per_atom": 20, "magnetic_order": "none"}, "notes_on_the_results": {"notes": ["The remaining notes are on the crystal's structure and ground state.", "The ground state's Fermi level lies about 0.5 eV above a gap of about 1.8 eV, with 1 electron between them for every 12 atoms."]}, "run_times": {"this_property": ["Our DFT code, r²SCAN+rVV10 single point with Bader charges (12 atoms, 192 k-points): 22 s on 16 vCPUs (AMD EPYC)."]}}